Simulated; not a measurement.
{"formula": "Bi4InS7", "space_group": "Cm", "property": "surface energy and work function", "of": {"face": "(1 0 0)", "terminations": ["half a plane of Bi, with S at 0.22 Å and S at 0.72 Å beneath it as cut", "half a plane of Bi, with S at 0.40 Å beneath it as cut"]}, "method": {"name": "r²SCAN+rVV10 on a slab", "program": "dft", "known_error": "In our r²SCAN tests, work functions were 0.2 eV too low on average and up to 0.7 (37 faces of 16 crystals), and five elements' mean surface energies within 21% of measurement; compounds' are untested."}, "notes": ["The surface stress is rough: in our test on one face of a metal, it went from 0.8 to 1.9 N/m with the mesh and the thickness.", "The cut leaves half of one plane on each side, and a face that ends in a whole plane can have very different values.", "The slab's two sides differ, so its energy and stress are their means, and any pair of numbers is in the order of the terminations.", "The slab is bare and stoichiometric. A learned potential (PET-OMat) chose its cut and starting positions, from which r²SCAN+rVV10 relaxed it, with its middle held. A reconstruction may have been missed, and no other thickness was tried.", "The values leave out spin–orbit coupling."], "caution": "Some of these results are doubtful; see the notes after them.", "structure": {"cell": {"a": 13.053, "b": 4.005, "c": 11.845, "beta": 106.65}, "sites": [["Bi", "2a", 0, 0, 0], ["Bi", "2a", 0.1371, 0, 0.4356], ["Bi", "2a", 0.31, 0, 0.1662], ["Bi", "2a", 0.6808, 0, 0.7956], ["In", "2a", 0.8965, 0, 0.5655], ["S", "2a", 0.0381, 0, 0.7762], ["S", "2a", 0.2925, 0, 0.6407], ["S", "2a", 0.3421, 0, 0.9469], ["S", "2a", 0.5211, 0, 0.5226], ["S", "2a", 0.6606, 0, 0.0318], ["S", "2a", 0.7522, 0, 0.3614], ["S", "2a", 0.9603, 0, 0.2151]], "relaxed_in": "r²SCAN+rVV10", "starting_structure": "a calculated one from the Alexandria database", "slab": {"atoms": 48, "thickness_A": 12.5, "surface_cell": {"a": 8.01, "b": 11.85, "gamma": 90.0}}}, "values": {"mean_surface_energy_J_per_m2": 0.33, "work_function_eV": null, "mean_tensile_surface_stress_averaged_over_directions_N_per_m": 0.7, "outer_atoms_move_out_from_slab_middle_A": [{"Bi": -0.44}, {"Bi": -0.37}]}, "ground_state": {"method": "r²SCAN+rVV10", "program": "dft", "energy_above_hull_meV_per_atom": 76, "magnetic_order": "none"}, "notes_on_the_results": {"notes": ["The crystal has next to no gap, but the slab has one of 0.93 eV, and its Fermi level is taken at the middle of that. So its levels are unreliable, and aren't given as values.", "The atoms of so soft a crystal can stay where the learned potential left them, with forces under the limit, so the outer atoms' moves are unsure.", "The cut breaks 9.5 Bi–S (2.75 to 3.08 Å) and 6.3 In–S (2.61 to 2.71 Å) bonds per nm², besides 2.1 Bi–S (3.31 Å) contacts, for the two new faces together.", "Another cut of this face gives 0.32 J/m², as the mean of its two sides.", "The remaining notes are on the crystal's structure and ground state.", "The crystal's relaxation moved far from the starting structure.", "The ground state's Fermi level lies about 0.6 eV above a gap of about 1.1 eV, with 1 electron between them for every 12 atoms."]}, "run_times": {"this_property": ["The learned potential PET-OMat, first guess at the structure, which DFT may not use (12 atoms): 9 s on 4 vCPUs (Intel Xeon).", "The learned potential PET-OMat, screening and relaxations of candidate slabs, 3 runs (at most 112 atoms): from 51 s (1 face) to 7.2 min (15 faces) on 16 vCPUs, summing to 9.3 min.", "r²SCAN+rVV10 relaxation in a fixed cell, 3 runs (cell with vacuum): from 4 s (12 atoms, 81 k-points, 7 steps) to 8 s (48 atoms, 20 k-points, 8 steps) on one H100 GPU, summing to 16 s.", "r²SCAN+rVV10 relaxation in a fixed cell, 2 runs (cell with vacuum): 1.9 min (72 atoms, 12 k-points, 11 steps) and 2.3 min (48 atoms, 20 k-points, 9 steps) on 16 vCPUs.", "r²SCAN+rVV10 single point, 6 runs: from 16 s (12 atoms, 112 k-points, cell with vacuum) to 75 s (48 atoms, 35 k-points, cell with vacuum) on 16 vCPUs, summing to 4.8 min.", "r²SCAN+rVV10 single point (12 atoms, 112 k-points, cell with vacuum): 68 s on 4 vCPUs (Intel Xeon 6975P-C).", "r²SCAN+rVV10 single point (24 atoms, 385 k-points): 6 s on one H100 GPU.", "r²SCAN+rVV10 single point with band energies, 2 runs (48 atoms, 35 k-points, bands at 14 k-points, cell with vacuum): 88 s to 1.7 min each on 16 vCPUs (Intel Xeon).", "Together these used 5.8 vCPU-hours and 23 s of an H100.", "These runs were for 5 cuts of its faces together."]}}